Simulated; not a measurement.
{"material": "amorphous Al₉₀Y₁₀", "nominal_atomic_percent": {"Al": 90.0, "Y": 10.0}, "how_its_cells_were_made": "The learned potential PET-MAD-S 1.6 cooled 6 melts of about 100 atoms (starting temperature 1500 to 1600 K) at 16 to 17 K/ps, with its pressure corrected to DFT's, to 45% of their starting temperature, and then to 300 K in a few ps. VASP, in r²SCAN at one k-point, without spin, then relaxed each glass's atoms and volume at 0 K. So fast a quench leaves more disorder than a real glass has, and the composition may really crystallise or unmix.", "cell": "Number 1 of 6. One cell's values scatter about the glass's.", "atoms_in_the_cell": {"Al": 90, "Y": 10}, "structure": {"method": "A learned potential's quench, relaxed in r²SCAN by VASP.", "cubic_cell_side_angstrom": 12.157, "positions_angstrom": {"Al": [[4.53, 0.21, 2.21], [2.23, 11.46, 10.5], [9.79, 5.66, 8.96], [1.98, 12.03, 1.01], [2.22, 10.39, 5.28], [6.84, 0.81, 3.22], [7.22, 1.18, 5.91], [8.82, 8.66, 2.29], [9.46, 8.06, 5.1], [10.32, 10.4, 4.3], [0.82, 11.84, 8.21], [1.89, 9.78, 2.66], [4.08, 5.81, 5.56], [6.01, 6.32, 7.64], [9.97, 3.93, 2.78], [7.84, 2.94, 11.16], [11.37, 9.3, 1.84], [9.26, 3.77, 5.5], [6.91, 0.32, 11.79], [0.1, 8.64, 4.95], [12.09, 11.76, 2.83], [8.99, 11.31, 6.79], [1.97, 4.35, 9.05], [3.49, 3.41, 11.15], [4.33, 3.95, 7.65], [6.29, 11.01, 7.44], [0.05, 12.16, 5.6], [1.68, 6.61, 6.73], [5.1, 11.61, 9.81], [9.51, 6.68, 11.44], [11.8, 7.64, 11.75], [4.65, 11.84, 5.31], [0.89, 7.19, 2.17], [1.0, 2.78, 3.62], [6.92, 10.67, 1.61], [2.82, 2.63, 1.53], [7.36, 8.57, 11.94], [2.58, 5.15, 3.14], [0.9, 7.11, 9.24], [10.2, 2.95, 9.58], [6.6, 7.34, 5.1], [1.54, 9.28, 0.07], [7.67, 8.66, 7.37], [3.58, 7.5, 1.9], [5.68, 4.78, 10.54], [6.24, 8.06, 2.29], [5.12, 1.44, 7.47], [4.42, 9.72, 3.55], [5.57, 5.62, 3.33], [2.53, 7.71, 4.38], [3.02, 8.88, 9.87], [5.14, 7.07, 11.73], [9.84, 8.45, 9.17], [3.4, 11.3, 7.78], [4.01, 0.9, 11.8], [10.42, 11.77, 9.25], [1.52, 9.19, 7.58], [2.91, 1.59, 9.11], [2.37, 1.32, 6.39], [8.48, 2.03, 1.44], [11.77, 2.71, 5.82], [11.84, 5.09, 10.5], [4.5, 4.82, 1.1], [7.44, 6.72, 9.86], [5.78, 2.48, 1.12], [0.36, 2.26, 8.27], [7.92, 10.36, 9.78], [11.17, 7.31, 7.14], [0.06, 9.74, 9.87], [0.34, 4.43, 1.53], [9.75, 0.97, 11.47], [11.22, 1.8, 1.6], [7.38, 3.37, 3.48], [10.18, 3.87, 0.06], [11.22, 9.99, 7.19], [10.42, 6.48, 1.84], [3.74, 6.41, 9.03], [9.78, 9.66, 11.65], [5.71, 8.86, 9.56], [9.77, 1.65, 7.26], [6.55, 4.61, 5.6], [5.57, 2.15, 10.01], [8.51, 5.94, 3.78], [9.47, 11.46, 1.71], [11.75, 11.42, 12.04], [2.0, 4.0, 6.1], [2.36, 0.43, 3.78], [8.7, 6.07, 6.61], [7.77, 0.74, 9.01], [11.86, 4.79, 7.56]], "Y": [[4.37, 8.69, 6.68], [4.38, 10.02, 0.23], [11.79, 5.58, 4.59], [7.52, 3.65, 8.23], [2.24, 6.09, 11.74], [0.72, 2.25, 11.29], [9.76, 1.14, 4.18], [7.27, 10.27, 4.59], [4.36, 2.77, 4.28], [7.51, 5.3, 0.96]]}}, "density": {"method": "The volume that VASP's r²SCAN gave after the learned potential's quench.", "known_error": "Against 31 measured amorphous metals it was 3% high on average, and its root-mean-square error in a change was 9%.", "g_per_cm3": 3.07}, "resistivity": {"method": "Calculated by the Kubo–Greenwood formula, in r²SCAN without spin, by our plane-wave PAW DFT code, at 500 eV on a shifted 3×3×3 mesh. The formula's delta function is broadened to a half-width of 0.1 eV at 1/e of its height. The conductivity is averaged over the axes. The structure is VASP's relaxed one, with no thermal motion, so the temperature enters only by the Fermi function. Spin–orbit coupling, localisation beyond the cell, and a real sample's impurities, voids and surfaces are left out.", "known_error": "It narrowly missed our bar on 93 measured amorphous metals with under 40% of Mn, Fe and Co. It was about 10% low on average, and the root-mean-square error of the logarithm was 26% (32% among films), against 53% for one constant. By a split made afterwards, the 71 that are based on transition metals give 21% against 28%, with 83% of clearly different pairs in the right order, where our bar is 85%. All ten that measure over 300 µΩ cm came out at 0.4 to 0.7 of that. Only one of the 93 held nitrogen, and none was a boride or phosphide of an early transition metal.", "cautions": ["Some of these results are doubtful; see the notes after them."], "at_300_k_microohm_cm": 52.6, "at_other_broadenings_microohm_cm": {"0.05 eV": 55.5, "0.2 eV": 54.3, "0.4 eV": 55.0}, "notes_on_the_results": {"cautions": ["In this cell, the program found no broadening at which the conductivity is level at 300 K.", "Among the 16 checked alloys that were calculated at under 100 µΩ cm, one constant did nearly as well as this method (27% against 24%), and so good a conductor can need a larger cell."]}}, "density_of_states": {"method": "Our sums over the same levels, in r²SCAN without spin, by our plane-wave PAW DFT code, each broadened by exp(−x²/s²) with s = 0.15 eV, and counting both spins.", "known_error": "It wasn't checked against measurements. A measured Sommerfeld coefficient is larger than the bare one, by the electrons' coupling to vibrations and spins.", "at_the_fermi_level_per_ev_and_atom": 0.4}, "run_times": ["r²SCAN ground state and Kubo–Greenwood sums in our DFT code (100 atoms): 65 s on 16 vCPUs (AMD EPYC)."]}